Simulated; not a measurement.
{"formula": "UNi2", "space_group": "P6_3/mmc", "property": "plasma frequency and Fermi velocity", "method": {"name": "r²SCAN", "program": "The DFT code and BoltzTraP2 26.3.1", "known_error": "In our tests on 28 metals, its plasma frequencies missed the measured ones by 13% in the median and were mostly too high, most of all in the magnets Fe and FeSn, at 1.7 and 2.6 times the measured."}, "notes": ["BoltzTraP2 interpolated the bands from 2640 irreducible k-points. The sums over the Fermi surface are at 300 K, without spin–orbit coupling, averaged over magnetic domains. The plasma frequency is Drude's, unscreened. All electrons are taken to have one mean free path λ, which isn't calculated. Correlations that make electrons heavier are left out.", "In reality an actinide's 5f bands are much changed by spin–orbit coupling and by correlation, which are left out, so these figures are only a rough guide wherever those bands reach the Fermi level.", "These are the figures of the magnetic order that is given, and can change much with that order.", "The remaining notes are on the crystal's structure and ground state.", "A partly filled 5f shell has several states in r²SCAN, and a calculation can end in one that is up to 0.1 eV per atom above the lowest, with another gap and another ranking of the magnetic orders. In our tests, r²SCAN's volumes for metals with moments on uranium ran from 4% too small to 7% too large.", "DFT can miss strong correlation in the 5f bands of uranium, so the real states at the Fermi level may be quite different.", "r²SCAN can give a metal moments that are too large, or that the real one lacks, and can choose the wrong order."], "caution": "Some of these results are doubtful; see the notes after them.", "structure": {"cell": {"a": 4.897, "c": 8.248}, "sites": [["U", "4f", "1/3", "2/3", 0.0569], ["Ni", "2a", 0, 0, 0], ["Ni", "6h", 0.8354, 0.6708, 0.25]], "relaxed_in": "r²SCAN", "starting_structure": "a measured one from the Crystallography Open Database"}, "values": {"plasma_frequency_eV": 1.37, "rms_fermi_velocity_1e5_m_per_s": 1.04, "resistivity_times_mean_free_path_1e-16_ohm_m2": 31.4, "lowest_plasma_frequency_eV": 1.32, "highest_plasma_frequency_eV": 1.4, "resistivity_times_mean_free_path_along_best_axis_1e-16_ohm_m2": 29.5, "resistivity_times_mean_free_path_along_worst_axis_1e-16_ohm_m2": 35.9}, "ground_state": {"method": "r²SCAN", "program": "dft", "energy_above_hull_meV_per_atom": 30, "magnetic_order": "antiferromagnetic", "kind_of_order_is_decided_in_this_method": false}, "notes_on_the_results": {"notes": ["Those differ slightly, which adds to the error of any difference between the runs, and can by itself fail a check.", "The plasma frequency is 1.40 eV in the ab plane and 1.32 along c, with a root mean square of 1.37. On their own k-mesh, these sums have 0.95 states per eV and atom at the Fermi level.", "The resistivity times λ is 29.5 × 10⁻¹⁶ Ω m² in the ab plane and 35.9 along c, with a harmonic mean of 31.4.", "The remaining notes are on the crystal's structure and ground state.", "The ground state's moments on uranium are the spins alone, without the orbital moments that spin–orbit coupling brings. The real moments on uranium, and their order, may be quite different, and in many such metals they vanish.", "The magnetic order is undecided, since the lowest states are too close to rank with confidence.", "In its magnetic order, a distortion strains the crystal by up to 0.5% and shifts atoms by up to 0.03 Å, which is averaged out in the structure that is given."]}, "run_times": {"this_property": ["r²SCAN single point with band energies, 32 runs (48 atoms, 216 k-points, spin-polarised): from 31 min (bands at 80 k-points) to 51 min (bands at 101 k-points) on 16 vCPUs (AMD EPYC), summing to 23 h.", "BoltzTraP2, band interpolation and Boltzmann transport, 6 runs (48 atoms): from 6 s (74 bands, 30 irreducible k-points) to 73 s (78 bands, 2,640 irreducible k-points) on 4 vCPUs, summing to 2.1 min.", "r²SCAN single point with band energies, 32 runs (48 atoms, 216 k-points, spin-polarised): from 5.9 min (bands at 101 k-points) to 8.8 min (bands at 80 k-points) on 16 vCPUs (AMD EPYC), summing to 3.7 h.", "Together these used 433 vCPU-hours."]}}